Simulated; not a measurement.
{"formula": "Na6AgCl8", "space_group": "Fm-3m", "property": "band gap", "method": {"name": "HSE06, without phonons or spin–orbit coupling", "program": "The DFT code, with its own PAW data", "known_error": "We have no test on such magnets, and in our tests on 44 magnetic insulators of 3d metals HSE06 missed the measured gap by 0.7 eV on average."}, "notes": ["The remaining notes are on the crystal's structure and ground state.", "Without a U, r²SCAN can turn an insulating oxide or halide with moments into a metal.", "r²SCAN can give a metal moments that are too large, or that the real one lacks, and can choose the wrong order."], "caution": "The crystal's structure or ground state is in some doubt; see the notes after the results.", "values": {"band_gap_eV": 0.69, "gap_type": null, "least_direct_gap_eV": null, "sizes_of_the_largest_moments_within_atomic_spheres_μB": {"Ag": 0.42}}, "structure": {"cell": {"a": 11.166}, "sites": [["Na", "24d", 0, 0.25, 0.25], ["Ag", "4a", 0, 0, 0], ["Cl", "8c", 0.25, 0.25, 0.25], ["Cl", "24e", 0.2356, 0, 0]], "relaxed_in": "r²SCAN", "starting_structure": "a calculated one, made by putting other elements into a structure from the Materials Project or the Crystallography Open Database and relaxing it with the learned potential PET-OMat"}, "ground_state": {"method": "r²SCAN", "program": "dft", "energy_above_hull_meV_per_atom": 16, "band_gap_eV": 0.0, "magnetic_order": "ferromagnetic"}, "notes_on_the_results": {"notes": ["By itself the majority spin has a gap of 5.65 eV, and the minority spin one of 0.69.", "The band edges were sought over the whole zone, but the least direct gap wasn't.", "HSE06's state is the lowest that the DFT code found in a search among other orbitals, spin states and valences, in the ground state's cell and magnetic order.", "It lies 10 meV per atom below the state that HSE06 reaches without a search, which has no gap.", "Its orbitals appear to be complex ones, which carry currents even without spin–orbit coupling, since the DFT code gave up the symmetry between k and −k for them.", "Exact exchange can favour those in a structure that is held symmetric, whereas a distortion might favour real orbitals, with another gap.", "The search can miss a lower state, and doesn't try orders of the charges or orbitals that need a larger cell.", "The gap is from a k-mesh of 64 points, and changes by under 1% on one of 216.", "The structure was relaxed as a metal's, since r²SCAN leaves it no gap.", "The remaining notes are on the crystal's structure and ground state.", "The Ag ions lie on a symmetry axis and, by a rough count from the net moment, may have their d level partly filled. Uniform strains that split it led to no clearly lower state, but no run started from a Jahn–Teller distortion that alternates from ion to ion. So r²SCAN could have missed a gap that needs such a distortion, or an order of the orbitals or charges.", "The ground state's Fermi level lies about 0.1 eV below a gap of about 4.4 eV, with 1 hole between them for every 15 atoms."]}, "run_times": {"this_property": ["HSE06 single point (15 atoms, 4×4×4 k-mesh, spin-polarised): 28 s on 16 vCPUs (Intel Xeon).", "HSE06 search for a lower state of the electrons (15 atoms, 4×4×4 k-mesh, spin-polarised): 7.8 min on 16 vCPUs (Intel Xeon).", "HSE06 single point with a search for the band edges (15 atoms, 4×4×4 k-mesh, spin-polarised): 2.9 min on 16 vCPUs (Intel Xeon).", "HSE06 single point with a search for the band edges, on a denser k-mesh (15 atoms, 6×6×6 k-mesh, spin-polarised): 4.2 min on 16 vCPUs (Intel Xeon).", "Together these used 4.1 vCPU-hours."]}}